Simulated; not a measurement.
{"step": "CH3C(CH)N* → CH2C(CH)N* + H*", "face": "θ-CuAl₂(101)", "about": "Part of a network of reactions for the thermal atomic layer deposition of CuAl2 on itself. The slab was cut from the crystal at rev-vdW-DF2's lattice (a = 6.044, c = 4.870 Å), and is 6.3 Å thick, with its lowest 42% of atoms held and Al and Cu outermost. In rev-vdW-DF2 its surface energy is 20% above that of the lowest face that was tried, (001), at chemical potentials midway between those of the film's equilibria with its two neighbouring solids. In rev-vdW-DF2's tests of this slab with Cl, CO and an adatom, a finer k-mesh than the energies' moved an energy of adsorption by up to 0.03 eV (2.5%), a wider cell (where the site was the same) by 0.01 eV (1.1%), and more held layers by 0.11 eV (10.4%), where the percentages are of those energies' mean size. By rev-vdW-DF2's static energies this ending would take up more Al even at the film's Al-poor limit, so a lone fragment here binds to a face that would probably be partly covered. The film is taken to be this form of the crystal, though it may grow in another, or be amorphous.", "method": "Plane-wave PAW DFT in our DFT code. rev-vdW-DF2 made the structures and vibrations, from starts that learned potentials proposed, and r²SCAN+rVV10, optB88-vdW and RPBE are single points on those structures. optB88-vdW is close kin to rev-vdW-DF2, so their agreement shows little, and RPBE has no dispersion, so it binds large fragments too weakly. A star marks what is adsorbed. Each fragment is alone in its cell on a clean face, where a film that grows is crowded and rough. Energies are electronic, with no zero-point energy unless they say so. The slab is Al48Cu24, with its lowest 30 atoms held, in a cell of 1.41 nm² by 22.5 Å, with a dipole correction. Its k-mesh is 2×2 shifted for structures and 3×3 shifted for energies, which are extrapolated from a Gaussian smearing of 0.2 eV. Each energy had a search for lower electronic states. rev-vdW-DF2's also tested for a magnet, and the other methods have spin only where it found one. Wavenumbers are with the slab held still, so by the reduced mass the stretch of a bond to one of its atoms is too low, by up to about half where that atom is much the lighter. Reactants and products are each at their lowest found, and apart, from runs that aren't among those timed here. Atoms count as bonded within 1.22 times the sum of their covalent radii plus 0.1 Å, and hollows of different stacking aren't told apart.", "search": "The learned potential PET-MAD began 18 scans and 40 guesses with the bonds half made, and refined the lowest, which it also tried at 24 other places. Another learned potential climbed from 32 copies of the lowest tops. DFT tried 4 of the lowest paths, and a lower one may exist. Moves between sites and conformers are taken to be faster than the step. One calculator jumped between all these structures, which is the likely cause of any warning on its trajectory's energy.", "known_errors": ["Against 15 barriers of small molecules on Ru, Rh, Ir and NiAl, derived from measurements (three are those of functionals that match molecular beams, one of them RPBE), the mean absolute error was 0.41 eV (46% of the mean size) in rev-vdW-DF2, 0.50 (55%) in r²SCAN+rVV10, 0.35 (39%) in optB88-vdW and 0.16 (18%) in RPBE. On average rev-vdW-DF2 put the 7 from the gas 0.56 eV (77%) too low, the 5 splittings on the surface 0.29 eV (31%) too low and the 3 recombinations 0.28 eV (22%) too high. In rev-vdW-DF2, 29 differences between them of over 0.2 eV (0.87 on average) were 58% off, and 86% had the right sign. So rev-vdW-DF2 missed our pass mark (0.2 eV and 25%, with differences under 50% off and 85% right in sign). RPBE met it. Trends between faces are barely tested. No measured case had a halogen, a precursor or a large ligand, or was on Mo or a silicide.", "A random 162 steps were searched again on PET-MAD alone, about three times as hard and from another seed. In rev-vdW-DF2 its top was over 0.1 eV lower (about 14% of a typical barrier) in 24, and that much higher in 11. Only 10 of the lower ones were converged saddles that lead to the products, and those were at most 0.5 eV lower.", "As a test of the program alone, VASP made r²SCAN+rVV10 single points on the same structures for 1099 steps of smaller fragments without spin. Its barriers differed from our DFT code's by a mean 0.004 eV (0.6% of their mean size), and by at most 0.03."], "outcome": "The top is a saddle that was converged on DFT's forces, with a negative curvature along its mode. DFT relaxations from its two sides gave the structures before and after it. Those could stop at 0.05 eV/Å, so either may be a shelf and no true minimum.", "top_above_the_reactants_eV": {"rev-vdW-DF2": 1.27, "r²SCAN+rVV10": 1.33, "optB88-vdW": 1.32, "RPBE": 1.38, "range": "0.11 eV, 8% of their mean size (0.06 eV without RPBE)"}, "reaction_energy_eV": {"rev-vdW-DF2": 0.33, "r²SCAN+rVV10": 0.17, "optB88-vdW": 0.37, "RPBE": 0.55, "range": "0.38 eV, 107% of their mean size (0.20 eV without RPBE)", "signs": "agree"}, "rates": {"about": "By transition-state theory, at kT/h over the highest in free energy of the top and the two sides, with no tunnelling, diffusion or count of equivalent paths. Where two fragments meet, a constant is per site, and is to be multiplied by both coverages. The adsorbate's atoms vibrate harmonically on a rigid slab, with imaginary modes and those under 50 cm⁻¹ raised to that, which understates the entropy of what is loosely bound.", "°C": [200, 300, 400], "forward": {"rev-vdW-DF2_zero_point_change_to_the_top_eV": -0.17, "rev-vdW-DF2_prefactor_over_the_top_at_300_°C_per_s": "1.8e+12", "log10_rate_constant_per_s": {"rev-vdW-DF2": [0.5, 2.6, 4.1], "r²SCAN+rVV10": [-0.1, 2.1, 3.6], "optB88-vdW": [0.0, 2.2, 3.7], "RPBE": [-0.6, 1.6, 3.3], "range": [1.1, 1.0, 0.8], "range_without_RPBE": [0.6, 0.5, 0.5]}}, "backward": {"rev-vdW-DF2_zero_point_change_to_the_top_eV": -0.05, "rev-vdW-DF2_prefactor_over_the_top_at_300_°C_per_s": "1.1e+13", "log10_rate_constant_per_s": {"rev-vdW-DF2": [3.5, 5.2, 6.4], "r²SCAN+rVV10": [1.2, 3.3, 4.8], "optB88-vdW": [3.4, 5.1, 6.3], "RPBE": [4.7, 6.2, 7.3], "range": [3.5, 2.9, 2.5], "range_without_RPBE": [2.3, 1.9, 1.6]}}}, "in_rev-vdW-DF2": {"apart": {"CH3C(CH)N*": "C to 1 Al and 1 Cu; N to 3 Al", "CH2C(CH)N*": "C to 1 Al and 1 Cu; C to 1 Al; N to 3 Al", "H*": "H to 1 Al and 1 Cu"}, "along_the_path": {"before": {"eV_against_the_top_on_the_structures_mesh": -1.26, "parting_C4–H5_Å": 1.1, "bonded": "C to 1 Al and 1 Cu; N to 3 Al"}, "top": {"eV_against_the_top_on_the_structures_mesh": 0.0, "parting_C4–H5_Å": 1.71, "bonded": "C to 1 Al and 1 Cu; H to 1 Al and 1 Cu; N to 3 Al"}, "after": {"eV_against_the_top_on_the_structures_mesh": -0.53, "parting_C4–H5_Å": 3.39, "bonded": "C to 1 Al and 1 Cu; H to 1 Al and 1 Cu; N to 3 Al"}}, "at_the_top": {"bonds_to_the_slab_Å": {"C1–Cu(s)": [2.03], "C1–Al(s)": [2.05], "H5–Cu(s)": [1.81], "H5–Al(s)": [1.98], "N8–Al(s)": [1.92, 1.96, 2.04]}, "own_bonds_Å": {"C1–H2": 1.1, "C1–C3": 1.42, "C3–C4": 1.41, "C4–H6": 1.1, "C4–H7": 1.09, "C3–N8": 1.43}, "bader_charge_e": -2.69, "bader_charges_e": {"C1": -0.77, "H2": 0.02, "C3": 0.3, "C4": -0.12, "H5": -0.24, "H6": 0.02, "H7": 0.04, "N8": -1.94}, "work_function_eV": {"clean": 4.6, "with_it": 4.39}, "d_band_centre_of_the_bonded_atoms_when_clean_eV": -3.3, "largest_move_of_a_slab_atom_Å": 0.79, "wavenumbers_cm-1": "941i 178 219 288 309 394 418 556 574 648 687 810 852 902 914 976 1045 1096 1224 1344 1448 2989 3007 3110", "structure_Å": "C1 0.00 0.00 1.13; H2 0.40 0.21 2.13; C3 -1.40 -0.23 1.11; C4 -2.29 0.32 2.06; H5 -2.52 1.66 1.04; H6 -3.32 -0.05 2.13; H7 -1.89 0.78 2.97; N8 -2.03 -0.65 -0.10; Cu(s) 1.10 -1.07 -0.20; Al(s) 0.12 1.61 -0.13; Al(s) -3.34 0.71 -0.49; Cu(s) -2.12 2.85 -0.27; Al(s) -1.00 -1.02 -1.72; Al(s) -3.08 -2.39 -0.04"}}, "doubts": ["Some of these results are doubtful; see the notes after them."], "notes_on_the_results": {"doubts": ["CH3C(CH)N* moves an atom of the slab by 0.76 Å, so it doesn't simply lie on the face as that was cut.", "The top moves an atom of the slab by 0.79 Å, so it doesn't simply lie on the face as that was cut."]}, "run_times": ["a search for a fragment's poses with the learned potential PET-MAD (80 atoms): 420 s on 16 vCPUs (AMD EPYC).", "a search for a step's saddles with the learned potential PET-MAD (80 atoms): 354 s on 16 vCPUs (Intel Xeon).", "rev-vdW-DF2 search for a saddle and its ends in our DFT code, with the learned potential PET-MAD choosing the steps, 2 runs (80 atoms): 324 to 1,936 s each on 16 vCPUs (AMD EPYC, Intel Xeon).", "rev-vdW-DF2 relaxation of a slab in our DFT code (72 atoms): 53 s on 16 vCPUs (Intel Xeon).", "rev-vdW-DF2 single point on a slab in our DFT code, with a search for lower electronic states, 3 runs (72 to 80 atoms): 18 to 571 s each on 16 vCPUs (AMD EPYC, Intel Xeon).", "r²SCAN+rVV10 single point on a slab in our DFT code, with a search for lower electronic states, 2 runs (72 to 80 atoms): 152 to 262 s each on 16 vCPUs (Intel Xeon).", "optB88-vdW single point on a slab in our DFT code, with a search for lower electronic states, 2 runs (72 to 80 atoms): 28 to 34 s each on 16 vCPUs (AMD EPYC).", "RPBE single point on a slab in our DFT code, with a search for lower electronic states, 2 runs (72 to 80 atoms): 21 to 43 s each on 16 vCPUs (AMD EPYC, Intel Xeon).", "searches for saddles and their ends with a learned potential, and not DFT (80 atoms): 30 s on one shared H100.", "rev-vdW-DF2 force constants of an adsorbate by finite differences in our DFT code, 2 runs (80 atoms): 332 to 739 s each on 16 vCPUs (Intel Xeon)."]}